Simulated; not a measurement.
{"formula": "VFeRh2", "space_group": "I4/mmm", "property": "optical response and colour of a metal", "method": {"name": "r²SCAN", "program": "dft", "known_error": "In our tests on 21 metals, its reflectance near 633 nm missed the measured one by 4 percentage points in the median, but by 19 to 28 in copper, TiN and AuAl₂, and in an earlier test by 38 in VN."}, "notes": ["The spectrum is that of independent particles, without local fields or spin–orbit coupling. The free electrons' damping isn't calculated, but taken as 0.1 eV. The transitions between bands are smeared by 0.1 eV, and their lifetimes, which would smooth peaks and dips, are left out.", "A reflectance is a flat surface's at normal incidence, and the colour is that of its mirror reflection in daylight. They and ε are means over polarisations. The film is free-standing and has that mean ε, and the sunlight is AM1.5G. The sphere is far smaller than the wavelength, and a value for a range is a mean over photon energy.", "These are the figures of the magnetic order that is given, and can change much with that order. The plasma energy and colour can be far off if the moments are false.", "The lowest plasmon is taken as the first energy at which ε₁ rises through zero with an ε₂ under 2, or under 5 if that zero is sharp. The strongest peak of energy loss can lie far higher. Over 8 eV ε₁ often grazes zero, so the plasmon can be many eV wide, and another zero could have counted. Its energy hasn't been tested against measurement.", "The remaining notes are on the crystal's structure and ground state.", "r²SCAN puts the magnetic metals Cr, Fe and Co too low in energy beside many of their compounds, so one that has been made can seem unstable, most of all where that element is among its competing phases.", "r²SCAN can give a metal moments that are too large, or that the real one lacks, and can choose the wrong order."], "values": {"unscreened_plasma_energy_of_free_electrons_eV": 4.9, "least_unscreened_plasma_energy_over_polarisations_eV": 4.82, "polarisation_of_plasmon_and_onset": "none, as they are those of the mean ε", "lowest_plasmon_eV": 10.54, "interband_onset_eV": null, "reflectance_percent": {"450 nm": 67, "550 nm": 65, "633 nm": 65, "650 nm": 65}, "permittivity_at_633_nm": {"ε1": -0.83, "ε2": 40}, "interband_ε2": {"0.5 eV": 47, "0.75 eV": 50, "1 eV": 39, "1.25 eV": 50, "1.5 eV": 51, "2 eV": 39, "3 eV": 23, "5 eV": 7.7}, "plasmonic_quality_−ε1/ε2_at_633_nm": 0.02, "colour_CIELAB": {"L*": 85, "a*": 0, "b*": -2, "C*": 2}, "sunlight_absorbed_by_an_opaque_piece_percent": 34, "daylight_through_a_10_nm_film_percent": 10, "width_of_hyperbolic_range_eV": 0.0, "absorption_of_a_small_sphere_in_water_um2_per_um3": {"400 to 700 nm": 7.9, "700 to 1350 nm": 2.9}, "mean_interband_ε2_from_800_to_2500_nm": 47}, "structure": {"cell": {"a": 3.881, "c": 7.046}, "sites": [["V", "2a", 0, 0, 0], ["Fe", "2b", 0, 0, 0.5], ["Rh", "4d", 0, 0.5, 0.25]], "relaxed_in": "r²SCAN", "starting_structure": "a calculated one from the Alexandria database"}, "ground_state": {"method": "r²SCAN", "program": "dft", "energy_above_hull_meV_per_atom": 21, "magnetic_order": "antiferromagnetic"}, "notes_on_the_results": {"notes": ["The free electrons' plasma energy is 4.90 eV (4.8 across c and 5.1 along c). The mean ε₁ first rises through zero at 0.90 eV, but with an ε₂ of 47 that is too damped to count as a plasmon. The lowest zero that is sharp, or has little loss, is the plasmon at 10.54 eV.", "Up to 8 eV, the mean ε₂ of the transitions between bands has a local peak of 53 at 1.4 eV. It is already over 1 at 0.3 eV, the lowest energy that is looked at, so no onset is given. A clear window, in which it stays under 1 just above the plasmon, is looked for only where the plasmon lies under 5 eV.", "At 633 nm, by axis, ε is −3.2 + 39i across c and 3.8 + 41i along c.", "The absorption of a small sphere of it in water has no strong, clear peak between 0.5 and 5 eV, but rises to 56 μm² per μm³ by 5 eV. The sphere's plasmon needs ε₁ near −3.5 and a small ε₂.", "From 1.48 eV to 2.23 eV, ε₁ is negative for one polarisation and positive for another, and that is the widest of several such stretches. But to count as hyperbolic it has to be larger in size than ε₂ in both, and no such range is 0.05 eV wide. Within that stretch it comes nearest at 1.80 eV, where ε is −4.5 + 43i across c and 7.7 + 39i along c."]}, "run_times": {"this_property": ["r²SCAN single point with independent-particle optics (8 atoms, 1,944 k-points, 139 bands, k·p interpolation between the k-points, spin-polarised): 2.2 min on 16 vCPUs (Intel Xeon)."]}}